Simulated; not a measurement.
{"formula": "CsLi2(NH2)3", "space_group": "Cmcm", "property": "Seebeck coefficient against doping and temperature", "of": {"carriers": "electrons"}, "method": {"name": "Boltzmann equation at a constant relaxation time, on HSE06's bands with spin–orbit coupling, as our own script fitted them to its levels and r²SCAN's", "program": "The DFT code and BoltzTraP2 26.3.1", "known_error": "In our only tests with gaps over 1 eV in r²SCAN, on three oxides and TiCoSb, whose gaps reach 2.2 eV, it fell short of all 14 measured coefficients, typically by a third."}, "notes": ["BoltzTraP2 interpolated the bands from 120 k-points that symmetry leaves distinct, and misses further points near the edges by about 1 meV.", "Each mass is that of one parabolic band with as many electrons and the same conductivity or Seebeck coefficient.", "The values without an axis are for grains of all orientations side by side.", "While one sign of carrier conducts, the coefficient depends on how the relaxation time changes with energy, and not on its length. The second set of values has scattering in proportion to the density of states, which in doped crystals missed measurements by more, nearly always falling short, and sometimes had the wrong sign.", "The highest power factor is sought among the dopings of 10¹⁷ to 10²¹ per cm³ that give the coefficient the carriers' own sign, and leave the Fermi level within 0.5 eV of the gap.", "Doping only moves the Fermi level in the static crystal's bands, which is crude at 10²¹ per cm³. Phonon drag and polarons are left out, and whether the crystal can be so doped or so heated isn't calculated.", "The remaining notes are on the crystal's structure and ground state.", "The gap in r²SCAN+rVV10 is typically 20 to 30% too narrow, by our tests."], "caution": "Some of these results are doubtful; see the notes after them.", "values": {"net_doping_per_cm3": [1e+18, 1e+19, 1e+20, 1e+21], "seebeck_coefficient_microvolt_per_K": {"300 K": [-398, -208, -67, null], "600 K": [-489, -294, -122, null], "900 K": [-543, -346, -163, null]}, "seebeck_coefficient_with_scattering_by_density_of_states_microvolt_per_K": {"300 K": [-347, -164, -42, null], "600 K": [-438, -245, -83, null], "900 K": [-490, -295, -118, null]}, "seebeck_coefficient_by_axis_microvolt_per_K": {"a": {"300 K": [-398, -208, -68, null], "600 K": [-490, -295, -123, null], "900 K": [-545, -349, -166, null]}, "b": {"300 K": [-397, -207, -66, null], "600 K": [-488, -293, -120, null], "900 K": [-542, -345, -162, null]}, "c": {"300 K": [-397, -207, -66, null], "600 K": [-488, -293, -121, null], "900 K": [-542, -345, -162, null]}}, "conductivity_over_relaxation_time_1e18_per_ohm_m_s": {"300 K": [0.058, 0.58, 5.4, null], "600 K": [0.056, 0.56, 5.3, null], "900 K": [0.054, 0.54, 5.2, null]}, "conductivity_over_relaxation_time_by_axis_1e18_per_ohm_m_s": {"a": {"300 K": [0.062, 0.62, 5.9, null], "600 K": [0.06, 0.6, 5.8, null], "900 K": [0.059, 0.58, 5.7, null]}, "b": {"300 K": [0.049, 0.49, 4.6, null], "600 K": [0.047, 0.47, 4.4, null], "900 K": [0.045, 0.45, 4.3, null]}, "c": {"300 K": [0.063, 0.63, 5.9, null], "600 K": [0.061, 0.6, 5.7, null], "900 K": [0.058, 0.58, 5.6, null]}}, "fermi_level_above_the_conduction_band_bottom_eV": {"300 K": [-0.05, 0.02, 0.15, null], "600 K": [-0.16, -0.04, 0.14, null], "900 K": [-0.3, -0.11, 0.11, null]}, "conductivity_mass_in_electron_masses": {"300 K": [0.48, 0.49, 0.52, null], "600 K": [0.5, 0.51, 0.53, null], "900 K": [0.52, 0.53, 0.54, null]}, "seebeck_mass_in_electron_masses": {"300 K": [0.47, 0.48, 0.49, null], "600 K": [0.48, 0.48, 0.49, null], "900 K": [0.49, 0.49, 0.5, null]}, "highest_power_factor_over_relaxation_time_1e10_W_per_m_K2_s": {"300 K": 2.8, "600 K": 7.9, "900 K": 14}, "doping_at_that_power_factor_per_cm3": {"300 K": 3e+19, "600 K": 8e+19, "900 K": 1e+20}, "seebeck_coefficient_at_that_power_factor_microvolt_per_K": {"300 K": -128, "600 K": -136, "900 K": -137}, "gap_of_these_bands_eV": 3.68}, "structure": {"cell": {"a": 8.626, "b": 10.992, "c": 5.362}, "sites": [["Cs", "4c", 0, 0.2052, 0.25], ["Li", "8e", 0.3561, 0, 0], ["N", "4c", 0, 0.5966, 0.25], ["N", "8g", 0.2268, 0.9027, 0.25], ["H", "8g", 0.0913, 0.6559, 0.25], ["H", "8g", 0.1181, 0.9397, 0.25], ["H", "8g", 0.2026, 0.812, 0.25]], "relaxed_in": "r²SCAN+rVV10", "starting_structure": "a measured one from the Crystallography Open Database"}, "ground_state": {"method": "r²SCAN+rVV10", "program": "dft", "energy_above_hull_meV_per_atom": 0, "magnetic_order": "none"}, "notes_on_the_results": {"notes": ["The bands are r²SCAN's, corrected by a fit to HSE06's own levels at 42 k-points. Near the edges the fit misses a point that is left out of it by about 1 meV, on average.", "The bands have a gap of 3.68 eV, against a gap of 2.86 eV in r²SCAN with spin–orbit coupling.", "Within 0.3 eV of their bottom, the conduction bands have minima at Γ (one valley).", "A null Seebeck coefficient at one doping is where the Fermi level would lie over 0.5 eV beyond the gap, which wasn't calculated.", "The remaining notes are on the crystal's structure and ground state.", "Learned potentials relaxed some other structures of this formula and put them higher, and DFT didn't calculate them, so one may still be lower."]}, "run_times": {"this_property": ["r²SCAN single point (24 atoms, 48 k-points): 7 s on 4 vCPUs (AMD EPYC).", "r²SCAN single point (24 atoms, 180 k-points): 6 s on 16 vCPUs (AMD EPYC).", "r²SCAN single point with band energies (24 atoms, 48 k-points, bands at 67 k-points): 7 s on 16 vCPUs (AMD EPYC).", "r²SCAN single point with band energies (24 atoms, 48 k-points, bands at 4 k-points): 7 s on 4 vCPUs (AMD EPYC).", "r²SCAN+SOC single point with band energies, 4 runs (24 atoms, 48 k-points): from 11 s (bands at 12 k-points) to 23 s (bands at 74 k-points) on 16 vCPUs (AMD EPYC), summing to 62 s.", "Gaussian-process model of a hybrid's correction to the bands, 3 runs: 1 s each on 4 vCPUs (AMD EPYC), summing to 3 s.", "HSE06+SOC single point with band energies, 2 runs (24 atoms, 36 k-points, light settings): 73 s (bands at 18 k-points) and 76 s (bands at 12 k-points) on 16 vCPUs (AMD EPYC).", "BoltzTraP2, band interpolation and Boltzmann transport (24 atoms, 7 bands, 120 irreducible k-points): 4 s on 4 vCPUs (AMD EPYC).", "BoltzTraP2, band interpolation and search for valleys (24 atoms, 7 bands, 120 irreducible k-points): 2 s on 4 vCPUs (AMD EPYC).", "Together these used 61 vCPU-minutes."]}}